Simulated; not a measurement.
{"formula": "Li2FeV(PO4)2(OH)2", "space_group": "P-1", "property": "relaxed structure and formation energy", "method": {"name": "r²SCAN+U (U = 2.5 eV on Fe and 1 eV on V)", "program": "dft", "known_error": "On oxides and halides with a U in our tests, it missed measured formation enthalpies by 0.03 eV per atom and volumes by 1% on average. Its competing phases and elements may have used any of our builds. Put on one zero, their energies agreed within 0.13 meV per atom in nine of ten, but about one magnetic run in fifty ended in another state."}, "notes": ["A learned potential took the relaxation's first steps, and DFT finished it. No distortion of lower symmetry was looked for, except any that an order of spins or orbitals brings, so the crystal may be unstable against one.", "The hull is built from a list of measured and predicted phases of these elements, in the same method. Most of those were relaxed by a learned potential and then loosely by DFT, which in a few left the potential's cell as it was.", "The energies of the metals with a U, and of O₂, F₂ and Cl₂, each have a shift that is fitted to measured formation enthalpies.", "A label such as O1 counts that element's sites, in the structure's order.", "Its gap is called direct or indirect in the zone of the magnetic cell, which is twice as large as the crystal's primitive cell and folds its bands.", "In our tests on oxides, the gap in r²SCAN with a U missed measured ones by 0.5 eV on average, and was about as often too wide as too narrow.", "r²SCAN+U can choose the wrong magnetic order, or give one to a crystal that really has none."], "caution": "Some of these results are doubtful; see the notes after them.", "structure": {"cell": {"a": 5.112, "b": 5.352, "c": 7.305, "alpha": 106.5, "beta": 108.92, "gamma": 97.6}, "sites": [["Li", "2i", 0.2533, 0.6058, 0.6732], ["Fe", "1a", 0, 0, 0], ["V", "1b", 0, 0, 0.5], ["H", "2i", 0.3598, 0.0628, 0.8443], ["P", "2i", 0.3244, 0.6365, 0.2694], ["O", "2i", 0.1142, 0.659, 0.383], ["O", "2i", 0.1627, 0.9537, 0.7768], ["O", "2i", 0.2675, 0.787, 0.1166], ["O", "2i", 0.3113, 0.3398, 0.1644], ["O", "2i", 0.3686, 0.2486, 0.5688]], "relaxed_in": "r²SCAN+U (U = 2.5 eV on Fe and 1 eV on V)", "before_relaxation": {"source": "a calculated one from the Alexandria database", "space_group": "P-1", "cell": {"a": 5.176, "b": 5.42, "c": 7.404, "alpha": 106.17, "beta": 108.55, "gamma": 97.91}, "sites": [["Li", "2i", 0.2556, 0.6058, 0.6737], ["Fe", "1a", 0, 0, 0], ["V", "1b", 0, 0, 0.5], ["H", "2i", 0.3609, 0.062, 0.842], ["P", "2i", 0.3237, 0.6383, 0.2687], ["O", "2i", 0.1158, 0.6612, 0.3835], ["O", "2i", 0.1633, 0.9541, 0.7785], ["O", "2i", 0.2727, 0.7959, 0.1213], ["O", "2i", 0.3029, 0.3428, 0.1606], ["O", "2i", 0.3705, 0.2551, 0.5732]]}}, "values": {"formation_energy_eV_per_atom": -2.259, "energy_above_hull_meV_per_atom": 1, "band_gap_eV": 1.5, "gap_is_direct": false, "least_direct_gap_eV": 1.56, "density_g_per_cm3": 3.26, "volume_Å3_per_atom": 9.76, "magnetic_order": "antiferromagnetic", "kind_of_order_is_decided_in_this_method": true, "net_moment_μB_per_formula_unit": 0.0, "dimensions_of_bonding": 3, "is_polar": false, "nearest_neighbours_Å": {"H–O": 0.98, "P–O": 1.53, "Li–O": 1.98, "V–O": 1.98, "Fe–O": 2.01}, "neighbours": {"Li": "5 O at 1.98 to 2.12 Å", "Fe": "6 O (2 at 2.01 and 4 at 2.03 Å) [FeO₆ octahedron, angles 87 to 93°]", "V": "6 O (2 at 1.98, 2 at 2.02 and 2 at 2.03 Å) [VO₆ octahedron, angles 84 to 96°]", "H": "1 O at 0.98 Å, facing 1 O at 1.86 Å (O–H···O 160°)", "P": "4 O (1 at 1.53, 2 at 1.54 and 1 at 1.55 Å)", "O1": "1 P at 1.55 Å, 1 V at 2.03 Å and 2 Li at 2.04 and 2.12 Å", "O2": "1 H at 0.98 Å, 1 Li at 1.98 Å, 1 V at 2.02 Å and 1 Fe at 2.03 Å", "O3": "1 P at 1.53 Å and 1 Fe at 2.03 Å (P–O–Fe 142°)", "O4": "1 P at 1.54 Å, 1 Fe at 2.01 Å and 1 Li at 2.09 Å", "O5": "1 P at 1.54 Å, 1 V at 1.98 Å and 1 Li at 2.08 Å"}, "shortest_distances_of_other_pairs_Å": {"Li–Li": 2.78, "Li–V": 2.98, "Li–Fe": 3.42, "Fe–V": 3.65}, "lowest_mixture_of_other_formulas": [{"formula": "LiFe(PO4)(OH)", "space_group": "P-1", "share_of_atoms": 0.5, "formation_energy_eV_per_atom": -2.139, "structure_is_from": "the Materials Project"}, {"formula": "LiV(PO4)(OH)", "space_group": "P-1", "share_of_atoms": 0.5, "formation_energy_eV_per_atom": -2.382, "structure_is_from": "the Materials Project"}], "energy_above_that_mixture_meV_per_atom": 1}, "notes_on_the_results": {"notes": ["Through its 5 O, Li shares edges with 1 Li, 2 V and 1 P, and corners with 2 Fe and 2 P. Through its 6 O, Fe shares corners with 4 Li, 2 V and 4 P. Through its 6 O, V shares edges with 4 Li, and corners with 2 Fe and 4 P. Through its 4 O, P shares an edge with 1 Li, and corners with 2 Li, 2 Fe and 2 V.", "The formation energy is relative to bcc Li, Fe's fitted energy, V's fitted energy, H₂ molecules, black P (measured enthalpies usually start from red P or else from white P, which lies higher) and O₂'s fitted energy.", "Another structure of this formula, one from the Materials Project in space group P1, is level with the crystal, and has nearly the same volume.", "Occupations of the d shells' natural orbitals, out of 1 for each spin, with U = 2.5 eV on Fe and 1 eV on V: Fe, majority 1.00 × 3, 0.99 × 2 and minority 0.26, 0.21, 0.09, 0.08, 0.05; V, majority 0.99, 0.98, 0.23, 0.22, 0.13 and minority 0.21, 0.20, 0.10, 0.06 × 2.", "The electrons with a U may settle in several states, and this is the lowest that a search found in this cell."]}, "run_times": {"relaxation_and_ground_state": ["The learned potential PET-OMat, first guess at the structure, which DFT may not use (18 atoms): 10 s on 4 vCPUs (Intel Xeon).", "r²SCAN+U single point, 20 runs (spin-polarised): from 7 s (36 atoms, 24 k-points, light settings) to 42 s (36 atoms, 135 k-points) on 16 vCPUs, summing to 4.9 min.", "r²SCAN+U single point, 4 runs (18 atoms, light settings): from 17 s (40 k-points, spin-polarised) to 31 s (45 k-points, spin-polarised) on 4 vCPUs (Intel Xeon), summing to 85 s.", "r²SCAN+U search for the lowest filling of the orbitals (18 atoms, 18 k-points, spin-polarised, light settings): 51 s on 4 vCPUs (Intel Xeon).", "r²SCAN+U search for the lowest filling of the orbitals (36 atoms, 12 k-points, spin-polarised, light settings): 9 s on 16 vCPUs (AMD EPYC).", "r²SCAN+U relaxation, 5 runs: from 19 s (18 atoms, 60 k-points, 17 steps) to 39 s (18 atoms, 60 k-points, spin-polarised, 14 steps) on 16 vCPUs (AMD EPYC), summing to 2.2 min.", "r²SCAN+U single point with band energies, 2 runs (36 atoms, 135 k-points, spin-polarised): 32 s (bands at 45 k-points) and 39 s (bands at 115 k-points) on 16 vCPUs (AMD EPYC).", "Together these used 2.4 vCPU-hours."]}}